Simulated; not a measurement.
{"formula": "Sc4Bi2N", "space_group": "I4/mmm", "property": "magnetic ground state among collinear orders", "method": {"name": "r²SCAN", "program": "dft", "known_error": "On metals with no moment on V to Ni or in an f shell in our tests, it told rightly whether a magnet has a net moment or is an antiferromagnet in 4 of 7, gave moments to 7 of 18 that have no magnetic order, and made weak magnets' moments several times too large. Its competing phases and elements may have used any of our builds. Put on one zero, their energies agreed within 0.13 meV per atom in nine of ten, but about one magnetic run in fifty ended in another state."}, "notes": ["The moments are spins alone, and a site's is that within a sphere whose radius is about 0.4 of its atom's shortest bond.", "A label such as Sc1 counts that element's sites, in the structure's order.", "The values with spin–orbit coupling rest on a further run, with no atom moved and the spins started along c. All the others leave it out."], "caution": "Some of these results are doubtful; see the notes after them.", "structure": {"cell": {"a": 4.415, "c": 15.186}, "sites": [["Sc", "4c", 0, 0.5, 0], ["Sc", "4e", 0, 0, 0.1503], ["Bi", "4e", 0, 0, 0.3519], ["N", "2a", 0, 0, 0]], "relaxed_in": "r²SCAN", "starting_structure": "a calculated one from the Alexandria database"}, "values": {"magnetic_order": "ferromagnetic", "kind_of_order_is_decided_in_this_method": true, "net_moment_μB_per_formula_unit": 1.78, "magnetisation_T": 0.14, "site_moments_μB": {"Sc1": 0.2, "Sc2": 0.25, "N": -0.04}, "spin_polarisation_at_fermi_level_percent": -18, "with_spin_orbit": {"sizes_of_spin_moments_μB": {"Sc": 0.21}, "net_spin_moment_μB_per_formula_unit": 1.71}, "without_it_on_the_same_k_points": {"sizes_of_spin_moments_μB": {"Sc": 0.22}, "net_spin_moment_μB_per_formula_unit": 1.75}, "list_of_orders": [{"order": "parallel spins", "energy_meV_per_magnetic_atom": 0}, {"order": "spins opposed in half of the Sc2–Sc2 pairs at 4.35 Å", "energy_meV_per_magnetic_atom": 5.2}, {"order": "spins opposed in all of the Sc2–Sc2 pairs at 4.35 Å", "energy_meV_per_magnetic_atom": 9.4}, {"order": "no moments", "energy_meV_per_magnetic_atom": 13.9}]}, "ground_state": {"method": "r²SCAN", "program": "dft", "energy_above_hull_meV_per_atom": 55}, "notes_on_the_results": {"notes": ["By their coarse meshes of k-points, the list's energies can be several meV off.", "The polarisation is averaged over about 0.1 eV, and is negative since it favours the minority spin.", "The pairs that N bridges at over 140° are Sc–N–Sc at 4.41 Å (180°) and 4.56 Å (180°). DFT often gives a metal weak moments that the real one lacks, so this one's may not be real.", "This is the lowest state found from 11 collinear starts. The list's distances and energies, per Sc, are from rougher runs with fewer k-points, on the structure relaxed from parallel spins. With the two compared states relaxed and with the full k-points, the best other state of short period (spins opposed in all of the pairs at 4.35 Å) lies 8.6 meV per Sc higher. An order that turns over less often, as with two layers up and two down, or unevenly, as with one spin in four, lies closer to parallel spins, at +4.7 meV per Sc with the full k-points, but isn't counted as the best other state."]}}